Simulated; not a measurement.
{"formula": "Cs2TeF7", "space_group": "C2/c", "property": "electric field gradients and quadrupole couplings", "method": {"name": "r²SCAN", "program": "dft", "known_error": "In our tests on 74 crystals, none a known magnet or with a U, 83 quadrupole couplings lay typically 10% from the measured ones, but small ones can be far off, and in four salts with nearly degenerate d orbitals Fe's Mössbauer splittings were mostly 1.6 to 3 times too large."}, "notes": ["The gradients are for atoms at rest. Vzz is the tensor's principal value of largest size. A coupling is the size of eQVzz/h, for the isotope's tabulated quadrupole moment Q (Stone, IAEA, INDC(NDS)-0833, 2021). A site's number counts its element's sites in the structure's order.", "Spin–orbit coupling is left out, which can move the gradients at and beside Te. In our tests it moved some heavy elements' by next to nothing, and Bi's in Bi₂Se₃ by over half.", "The gradients are those of the magnetic state, whose order, uneven filling of the orbitals or slight distortion can give a site a gradient or an asymmetry that the structure's symmetry forbids. Where it makes a site's atoms differ, the largest is given. An NQR line leaves out the hyperfine field of that order, which would split it.", "The remaining notes are on the crystal's structure and ground state.", "r²SCAN can choose the wrong magnetic order, or give one to a crystal that really has none."], "caution": "The crystal's structure or ground state is in some doubt; see the notes after the results.", "structure": {"cell": {"a": 15.285, "b": 6.905, "c": 9.827, "beta": 132.34}, "sites": [["Cs", "8f", 0.1696, 0.0319, 0.2447], ["Te", "4e", 0, 0.5455, 0.25], ["F", "4e", 0, 0.8353, 0.25], ["F", "8f", 0.0741, 0.3798, 1.0038], ["F", "8f", 0.1002, 0.2997, 0.4111], ["F", "8f", 0.1542, 0.4028, 0.8197]], "relaxed_in": "r²SCAN", "starting_structure": "a calculated one from the Alexandria database"}, "values": {"sites": {"Cs": {"Vzz_1e21_V_per_m2": 4.07, "asymmetry": 0.69, "Vzz_axis": "at 85° to its shortest bond (to F)", "isotope": "133Cs", "quadrupole_coupling_size_MHz": 0.338, "highest_NQR_line_MHz": 0.069}, "Te": {"Vzz_1e21_V_per_m2": 4.96, "asymmetry": 0.57}, "F1": {"Vzz_1e21_V_per_m2": 15.1, "asymmetry": 0.11}, "F2": {"Vzz_1e21_V_per_m2": 15.9, "asymmetry": 0.22}, "F3": {"Vzz_1e21_V_per_m2": 14.0, "asymmetry": 0.2}, "F4": {"Vzz_1e21_V_per_m2": 15.5, "asymmetry": 0.08}}}, "ground_state": {"method": "r²SCAN", "program": "dft", "energy_above_hull_meV_per_atom": 42, "magnetic_order": "antiferromagnetic", "kind_of_order_is_decided_in_this_method": false}, "notes_on_the_results": {"notes": ["The remaining notes are on the crystal's structure and ground state.", "The crystal's relaxation moved far from the starting structure.", "The magnetic order is undecided, since the lowest states are too close to rank with confidence.", "The gap depends on the order: in r²SCAN and on the same k-points, another state, with a net moment of 1.0 μB per formula unit, has a gap that is 0.26 eV narrower.", "Where a spin is spread over several atoms, as here, the gap in r²SCAN was typically about half of HSE06's in our tests.", "By the formula's charges, its Te has a partly filled s shell, so in the real crystal those ions may split into two valences, and have no moments. In our tests the lowest forms of BaBiO₃, SrBiO₃ and BiO₂ had two Bi sites and no moments."]}, "run_times": {"this_property": ["r²SCAN single point with electric field gradients (20 atoms, 108 k-points, spin-polarised): 64 s on 16 vCPUs (AMD EPYC)."]}}